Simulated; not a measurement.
{"formula": "MnFe4IrSi2", "space_group": "P-4m2", "property": "plasma frequency and Fermi velocity", "method": {"name": "r²SCAN", "program": "The DFT code and BoltzTraP2 26.3.1", "known_error": "In our tests on 28 metals, its plasma frequencies missed the measured ones by 13% in the median and were mostly too high, most of all in the magnets Fe and FeSn, at 1.7 and 2.6 times the measured."}, "notes": ["BoltzTraP2 interpolated the bands from 486 irreducible k-points. The sums over the Fermi surface are at 300 K, without spin–orbit coupling. The plasma frequency is Drude's, unscreened. All electrons are taken to have one mean free path λ, which isn't calculated. Correlations that make electrons heavier are left out.", "These are the figures of the magnetic order that is given, and can change much with that order.", "The remaining notes are on the crystal's structure and ground state.", "r²SCAN puts the magnetic metals Cr, Fe and Co too low in energy beside many of their compounds, so one that has been made can seem unstable, most of all where that element is among its competing phases.", "r²SCAN can give a metal moments that are too large, or that the real one lacks, and can choose the wrong order."], "structure": {"cell": {"a": 4.098, "c": 5.634}, "sites": [["Mn", "1a", 0, 0, 0], ["Fe", "1b", 0.5, 0.5, 0], ["Fe", "1d", 0, 0, 0.5], ["Fe", "2g", 0, 0.5, 0.2376], ["Ir", "1c", 0.5, 0.5, 0.5], ["Si", "2g", 0, 0.5, 0.7531]], "relaxed_in": "r²SCAN", "starting_structure": "a calculated one from the Open Quantum Materials Database"}, "values": {"plasma_frequency_eV": 4.81, "rms_fermi_velocity_1e5_m_per_s": 4.79, "resistivity_times_mean_free_path_1e-16_ohm_m2": 11.7, "lowest_plasma_frequency_eV": 4.21, "highest_plasma_frequency_eV": 5.09, "resistivity_times_mean_free_path_along_best_axis_1e-16_ohm_m2": 10.3, "resistivity_times_mean_free_path_along_worst_axis_1e-16_ohm_m2": 16.0, "spin_polarisation_of_current_percent": 60}, "ground_state": {"method": "r²SCAN", "program": "dft", "energy_above_hull_meV_per_atom": 100, "magnetic_order": "ferromagnetic"}, "notes_on_the_results": {"notes": ["The plasma frequency is 5.09 eV in the ab plane and 4.21 along c, with a root mean square of 4.81.", "The resistivity times λ is 10.3 × 10⁻¹⁶ Ω m² in the ab plane and 16.0 along c, with a harmonic mean of 11.7.", "The mean plasma frequency is 4.30 eV for the majority spin and 2.16 eV for the minority spin, which add in squares. In these sums the two spins have 0.21 and 0.25 states per eV and atom, with root-mean-square velocities of 6.31 and 2.92 × 10⁵ m/s. With one relaxation time, the current's spin polarisation is 60%, in favour of the majority spin."]}, "run_times": {"this_property": ["r²SCAN single point with band energies, 5 runs (8 atoms, 864 k-points, spin-polarised): from 23 s to 43 s (both of those: bands at 320 k-points) on 16 vCPUs, summing to 2.8 min.", "BoltzTraP2, band interpolation and Boltzmann transport, 3 runs (8 atoms, 10 bands): from 13 s (90 irreducible k-points) to 21 s (486 irreducible k-points) on 4 vCPUs (AMD EPYC), summing to 50 s.", "Together these used 48 vCPU-minutes."]}}